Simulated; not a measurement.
{"fragment": "Ti(CH3NCH2)", "formula": "TiC2H5N", "face": "γ-TiAl(110)", "about": "Part of a network of reactions for the thermal atomic layer deposition of TiAl on itself. The slab was cut from the crystal at rev-vdW-DF2's lattice (a = 2.808, c = 4.064 Å), and is 8.4 Å thick, with its lowest 57% of atoms held and Al outermost. Its indices are those of the usual four-atom cell, whose a is √2 times that one. In rev-vdW-DF2 it had the lowest surface energy, by only 1 to 3%, of 8 endings of 5 low-index faces that aren't polar, each in its smallest cell, at chemical potentials midway between those of the film's equilibria with its two neighbouring solids. In rev-vdW-DF2's tests of this slab with Cl, CO and an adatom, a finer k-mesh than the energies' moved an energy of adsorption by up to 0.02 eV (1.3%), a wider cell (where the site was the same) by 0.02 eV (1.4%), and more held layers by 0.09 eV (6.0%), where the percentages are of those energies' mean size. The film is taken to be this form of the crystal, though it may grow in another, or be amorphous. The clean slab has no moment in rev-vdW-DF2, but r²SCAN+rVV10 has a magnetic state that is 5 meV an atom lower, which isn't used.", "method": "Plane-wave PAW DFT. rev-vdW-DF2 made the structures and vibrations, from starts that learned potentials proposed, and r²SCAN+rVV10, optB88-vdW and RPBE are single points on those structures. optB88-vdW is close kin to rev-vdW-DF2, so their agreement shows little, and RPBE has no dispersion, so it binds large fragments too weakly. A star marks what is adsorbed. Each fragment is alone in its cell on a clean face, where a film that grows is crowded and rough. Energies are electronic, with no zero-point energy unless they say so. The slab is Al48Ti36, with its lowest 48 atoms held, in a cell of 1.37 nm² by 27.5 Å, with a dipole correction. Its k-mesh is 2×2 shifted for structures and 3×3 for energies, which are extrapolated from a Gaussian smearing of 0.2 eV. Each energy had a search for lower electronic states. rev-vdW-DF2's also tested for a magnet, and the other methods have spin only where it found one. Free molecules and solids were relaxed in rev-vdW-DF2 too, in cells and meshes of their own, and each method has one cutoff for them and the slab. Atoms count as bonded within 1.22 times the sum of their covalent radii plus 0.1 Å, and hollows of different stacking aren't told apart. Wavenumbers are with the slab held still, so by the reduced mass the stretch of a bond to one of its atoms is too low, by up to about half where that atom is much the lighter.", "search": "The learned potential PET-MAD relaxed 112 starts, which were made by docking it at random sites. It then tried 64 changes to the lowest. Another learned potential relaxed 144 more starts. DFT relaxed 3 of the proposed structures.", "known_errors": ["Against 9 binding energies of H, O and small molecules on Ru, Rh and Ir, derived from measurements, the mean absolute error was 0.33 eV (29% of the mean size) in rev-vdW-DF2, 0.49 (43%) in r²SCAN+rVV10, 0.33 (29%) in optB88-vdW and 0.29 (25%) in RPBE. In rev-vdW-DF2, all of them were too strong. RPBE's error is mostly that of NH₃ and two alkanes, which it binds too weakly or not at all. In rev-vdW-DF2, 7 differences between them of over 0.2 eV (0.61 on average) were 25% off, and 100% had the right sign. So rev-vdW-DF2 missed our pass mark (0.2 eV and 25%, with differences under 50% off and 85% right in sign). Trends between faces are barely tested. No measured case had a halogen, a precursor or a large ligand, or was on Mo or a compound.", "In all 26 whole reactions that were checked against tabulated enthalpies (of metal halides, carbonyls and RuO₄), all four methods put the way from the gaseous precursor to the film too far uphill, by a mean 1.6 to 1.9 eV a molecule (47% to 57% of the mean size). Their spread doesn't show this error, and how it's shared among the steps is unknown.", "A random 75 early fragments were searched again, about three times as hard and from another seed. In rev-vdW-DF2 that found a state over 0.1 eV lower (3% of a mean formation energy) in 6 of them, by at most 0.8 eV. The larger ones among them had had about 50 to 65 starts on PET-MAD, where later ones have 112."], "first_starts_that_became_something_else_on_PET-MAD": {"Ti* + CH3NCH2*": 1}, "formation_energy_eV": {"reaction": "Ti(solid) + 2 CH4(g) + NH3(g) → Ti(CH3NCH2)* + 3 H2(g)", "rev-vdW-DF2": 1.11, "r²SCAN+rVV10": 1.29, "optB88-vdW": 1.04, "RPBE": 2.04, "range": "1.00 eV, 73% of their mean size (0.25 eV without RPBE)", "signs": "agree"}, "in_rev-vdW-DF2": {"bonded": "Ti to 4 Al and 1 Ti; C to 1 Al; N to 1 Al", "bonds_to_the_slab_Å": {"Ti1–Ti(s)": [2.45], "Ti1–Al(s)": [2.66, 2.74, 2.8, 2.83], "C2–Al(s)": [2.21], "N5–Al(s)": [1.96]}, "own_bonds_Å": {"Ti1–C2": 2.22, "C2–H3": 1.11, "C2–H4": 1.11, "Ti1–N5": 2.07, "C2–N5": 1.45, "N5–C6": 1.46, "C6–H7": 1.1, "C6–H8": 1.1, "C6–H9": 1.1}, "bader_charge_e": -0.59, "bader_charges_e": {"Ti1": 0.76, "C2": -0.34, "H3": -0.01, "H4": 0.03, "N5": -1.38, "C6": 0.33, "H7": 0.01, "H8": -0.01, "H9": 0.01}, "work_function_eV": {"clean": 4.29, "with_it": 3.81}, "d_band_centre_of_the_bonded_atoms_when_clean_eV": 1.13, "largest_move_of_a_slab_atom_Å": 0.21, "poses_and_their_eV_above_it_on_the_structures_mesh": [["Ti to 4 Al and 1 Ti; C to 1 Al; N to 1 Al", 0.0], ["Ti to 4 Al and 1 Ti; N to 1 Al", 0.46]], "structure_Å": "Ti1 0.00 0.00 1.05; C2 -1.91 0.48 2.08; H3 -1.39 0.95 2.96; H4 -2.98 0.72 2.16; N5 -1.62 -0.93 1.94; C6 -1.61 -1.77 3.14; H7 -1.21 -2.76 2.89; H8 -0.99 -1.33 3.94; H9 -2.64 -1.90 3.53; Ti(s) -0.05 -0.06 -1.39; Al(s) -2.07 -1.54 0.13; Al(s) 2.21 -1.42 0.01; Al(s) -2.04 1.41 0.09; Al(s) 2.25 1.31 0.01"}, "run_times": ["a search for a fragment's poses with the learned potential PET-MAD (93 atoms): 772 s on 16 vCPUs (Intel Xeon).", "relaxations with a learned potential, and not DFT (93 atoms): 21 s on one shared H100.", "rev-vdW-DF2 relaxation of a slab, 4 runs (84 to 93 atoms): 24 to 715 s each on 16 vCPUs (AMD EPYC, Intel Xeon).", "rev-vdW-DF2 single point on a slab, with a search for lower electronic states, 3 runs (84 to 93 atoms): 22 to 1,341 s each on 16 vCPUs (AMD EPYC, Intel Xeon).", "r²SCAN+rVV10 single point on a slab, with a search for lower electronic states, 2 runs (84 to 93 atoms): 122 to 170 s each on 16 vCPUs (AMD EPYC).", "optB88-vdW single point on a slab, with a search for lower electronic states, 2 runs (84 to 93 atoms): 37 to 227 s each on 16 vCPUs (AMD EPYC, Intel Xeon).", "RPBE single point on a slab, with a search for lower electronic states, 2 runs (84 to 93 atoms): 27 to 41 s each on 16 vCPUs (AMD EPYC).", "rev-vdW-DF2 force constants of an adsorbate by finite differences in the DFT code, 2 runs (93 atoms): 455 to 1,651 s each on 16 vCPUs (AMD EPYC, Intel Xeon)."]}